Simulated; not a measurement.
{"formula": "RuSn", "space_group": "Pm-3m", "property": "band gap", "method": {"name": "HSE06, without phonons or spin–orbit coupling, but for the values that name the coupling", "program": "dft", "known_error": "In our tests HSE06 closed several narrow gaps, of up to 0.3 eV, and an optical one of 0.75 eV. A zero can also be false where the real crystal has a lower symmetry."}, "values": {"band_gap_eV": 0.0, "band_gap_with_spin_orbit_eV": 0.0}, "structure": {"cell": {"a": 3.208}, "sites": [["Ru", "1a", 0, 0, 0], ["Sn", "1b", 0.5, 0.5, 0.5]], "relaxed_in": "r²SCAN", "starting_structure": "a calculated one from the Open Quantum Materials Database"}, "ground_state": {"method": "r²SCAN", "program": "dft", "energy_above_hull_meV_per_atom": 63, "band_gap_eV": 0.0, "band_gap_with_spin_orbit_eV": 0.0, "magnetic_order": "none"}, "notes_on_the_results": {"notes": ["When HSE06 is made self-consistent with spin–orbit coupling, any gap is still under 0.05 eV."]}, "run_times": {"this_property": ["HSE06 single point with band energies (2 atoms, 500 k-points, bands at 7 k-points): 20 s on 16 vCPUs (AMD EPYC).", "HSE06+SOC single point with band energies (2 atoms, 500 k-points, bands at 3 k-points): 27 s on 16 vCPUs (AMD EPYC).", "Together these used 13 vCPU-minutes."]}}